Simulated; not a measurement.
{"formula": "NiRu3Al4", "space_group": "Pmmm", "property": "surface energy and work function", "of": {"face": "(0 1 0)", "terminations": ["NiRuAl2, with Ru2Al2 at 2.07 Å beneath it as cut", "Ru2Al2, with NiRuAl2 at 2.07 Å beneath it as cut"]}, "method": {"name": "r²SCAN on a slab", "program": "dft", "known_error": "In our r²SCAN tests, work functions were 0.2 eV too low on average and up to 0.7 (37 faces of 16 crystals), and five elements' mean surface energies within 21% of measurement; compounds' are untested."}, "notes": ["The slab has no spin, so any moment that Ni would take up at the face is left out.", "The surface stress is rough: in our test on one face of a metal, it went from 0.8 to 1.9 N/m with the mesh and the thickness.", "The slab's two sides differ, so its energy and stress are their means, and any pair of numbers is in the order of the terminations.", "The slab is bare and stoichiometric. A learned potential (PET-OMat) chose its cut and starting positions, from which r²SCAN relaxed it, with its middle held. A reconstruction may have been missed, and no other thickness was tried."], "structure": {"cell": {"a": 3.009, "b": 4.14, "c": 8.295}, "sites": [["Ni", "1a", 0, 0, 0], ["Ru", "1c", 0, 0, 0.5], ["Ru", "2r", 0, 0.5, 0.2397], ["Al", "1f", 0.5, 0.5, 0], ["Al", "1h", 0.5, 0.5, 0.5], ["Al", "2s", 0.5, 0, 0.25]], "relaxed_in": "r²SCAN", "starting_structure": "a calculated one from the Alexandria database", "slab": {"atoms": 24, "thickness_A": 12.4, "surface_cell": {"a": 3.01, "b": 8.29, "gamma": 90.0}}}, "values": {"mean_surface_energy_J_per_m2": 2.48, "work_function_eV": [4.75, 4.81], "mean_tensile_surface_stress_averaged_over_directions_N_per_m": 3.1, "outer_atoms_move_out_from_slab_middle_A": [{"Ni": -0.12, "Ru": 0.03, "Al": -0.01}, {"Ru": -0.03, "Al": -0.02}]}, "ground_state": {"method": "r²SCAN", "program": "dft", "energy_above_hull_meV_per_atom": 6, "magnetic_order": "none"}, "notes_on_the_results": {"notes": ["The cut breaks 24.0 Ru–Al (2.56 Å), 16.0 Al–Al (2.93 Å), 8.0 Ni–Al (2.56 Å), 8.0 Ni–Ru (2.87 Å) and 8.0 Ru–Ru (2.99 Å) bonds per nm², for the two new faces together."]}, "run_times": {"this_property": ["The learned potential PET-OMat, first guess at the structure, which DFT may not use (8 atoms): 14 s on 4 vCPUs (Intel Xeon).", "The learned potential PET-OMat, screening and relaxations of candidate slabs, 4 runs (at most 112 atoms): from 33 s (1 face) to 2.6 min (12 faces) on 16 vCPUs (AMD EPYC), summing to 4.6 min.", "r²SCAN relaxation in a fixed cell, 5 runs (cell with vacuum, 5 steps): from 22 s (16 atoms, 108 k-points) to 2.1 min (48 atoms, 24 k-points) on 16 vCPUs (Intel Xeon), summing to 4.4 min.", "r²SCAN single point, 9 runs: from 17 s (8 atoms, 2,016 k-points) to 65 s (24 atoms, 108 k-points, cell with vacuum) on 16 vCPUs, summing to 5.5 min.", "Together these used 3.9 vCPU-hours.", "These runs were for 5 cuts of its faces together."]}}